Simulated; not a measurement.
{"formula": "ZnAs2", "space_group": "P4_32_12", "property": "point defect", "of": {"defect": "As vacancy", "site": ["As", "8b", 0.004, 0.9796, 0.8736]}, "method": {"name": "HSE06 supercell at one k-point, with the atoms held where r²SCAN left them after a search in PBEsol, and corrected for its size", "program": "VASP 6.6.1, with our DFT code for the band gap and the permittivities, and pydefect 0.10.1 for the correction"}, "notes": ["The remaining notes are on the crystal's structure and ground state.", "The gap in r²SCAN is typically 20 to 30% too narrow, by our tests."], "caution": "Some of these results are doubtful; see the notes after them.", "structure": {"cell": {"a": 5.378, "c": 19.338}, "sites": [["Zn", "8b", 0.14, 0.3498, 0.1983], ["As", "8b", 0.004, 0.9796, 0.8736], ["As", "8b", 0.1728, 0.6886, 0.4455]], "relaxed_in": "r²SCAN", "starting_structure": "a guess, made by putting other elements into another crystal's structure, and relaxing or resizing it with learned potentials"}, "values": {"host_band_gap_eV": 1.73, "stable_charges": [1, 0, -1], "transition_levels": [{"charges": "+1/0", "above_valence_band_eV": 0.61, "below_conduction_band_eV": 1.12}, {"charges": "0/-1", "above_valence_band_eV": 0.99, "below_conduction_band_eV": 0.74}]}, "ground_state": {"method": "r²SCAN", "program": "our DFT code", "energy_above_hull_meV_per_atom": 0, "magnetic_order": "none"}, "notes_on_the_results": {"notes": ["Charges from +3 to −1 were calculated, in a supercell of 96 atoms whose images lie 10.8 Å apart. There, at one mean-value k-point, away from Γ, VASP relaxed 15 defect structures with PBEsol, and then, with r²SCAN, the best at each charge that the defect held. A relaxation stops, often at its first step in the second functional, once it is predicted to gain under 4 meV more in the first or 8 meV in the second, and that gain is counted. One that runs out of steps may have up to 50 meV left. The size correction (after Kumagai and Oba) uses a static permittivity of 11.2 to 12.0 by axis. Of two sites it is on the one that is lowest at a charge of +1, by 0.27 eV in PBEsol. Its other charges were started only there, and on another site its levels may differ.", "VASP then ran HSE06 on three of the defect's structures and on the perfect cell, with the atoms held. Those are the states that were stable in r²SCAN or might become so, and the hybrid hasn't tested any other charge. The valence-band top is the perfect cell's highest level, moved by r²SCAN's step from its k-point to the true top, and the gap of 1.7 eV is HSE06's by our DFT code.", "As the Fermi level rises through the gap, the defect's charge goes from +1 to 0, then −1. (+1/0) lies 0.61 eV above the valence-band top and 1.12 eV below the conduction-band bottom. (0/−1) lies 0.99 eV above the valence-band top and 0.74 eV below the conduction-band bottom.", "Counting from the valence-band top, the study from r²SCAN's energies, in the same gap, has (+1/0) at 0.48 eV; (0/−1) at 0.96 eV.", "At a charge of +1, its 2 nearest As (at first 2.40 to 2.45 Å away) move about 0.5 Å inwards, and its 2 nearest Zn (at first 2.47 Å away) move about 0.45 Å outwards, and two As have formed a bond of 2.84 Å. At a charge of 0, with one unpaired electron and 65% of the atoms' spin on two As, its 2 nearest As (at first 2.40 to 2.45 Å away) move by 0.2 to 0.4 Å inwards, and its 2 nearest Zn (at first 2.47 Å away) move about 0.35 Å outwards. At a charge of −1, its 2 nearest As (at first 2.40 to 2.45 Å away) move by 0.2 to 0.4 Å inwards, and its 2 nearest Zn (at first 2.47 Å away) move by up to 0.4 Å outwards and 0.5 Å inwards.", "Another form of this crystal is 4 meV per atom lower, so this one may be unstable to a distortion that this supercell can't hold."], "on_the_method": {"known_error": "This sort of defect wasn't checked systematically, but donors' levels deeper than 0.1 eV were 0.3 eV from measured ones on average, and anion vacancies' 0.5 eV."}}, "run_times": {"this_property": ["Our DFT code, r²SCAN single point (24 atoms, 18 k-points): 18 s on 4 vCPUs (AMD EPYC).", "Our DFT code, HSE06 single point with band energies (24 atoms, 36 k-points, bands at 2 k-points): 3.9 min on 32 vCPUs (AMD EPYC).", "Our DFT code, r²SCAN single point with band energies (24 atoms, 36 k-points, bands at 4 k-points): 36 s on 4 vCPUs (AMD EPYC).", "Our DFT code, r²SCAN DFPT Γ-point phonons, permittivity and Born charges with their ground state (24 atoms, 50 k-points, 144-point k-mesh for the density and further k-points of its own for the field's response): 5.0 min on 16 vCPUs (AMD EPYC).", "pydefect, finite-size charge corrections, 16 runs: 2 s each on 4 vCPUs, summing to 32 s.", "Its runs, timed or not, include those on the perfect crystal, and the semilocal search for the defect's structures."]}}